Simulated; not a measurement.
{"material": "amorphous Si₅₉Al₃₅B₆ oxynitride with 34% N", "family": "silicate glasses and oxynitrides", "design": {"base": "Si", "second": "B", "second_percent": 6, "third": "Al", "third_percent": 35, "fourth": null, "fourth_percent": 0, "nitrogen": 34}, "nominal_atomic_percent": {"Al": 13.81, "B": 2.37, "N": 20.58, "O": 39.96, "Si": 23.28}, "method": "One cell of this glass, which learned potentials quenched from the melt and DFT then relaxed. One cell's values scatter about the glass's. Springs kept the hot anions from pairing. So fast a quench leaves more disorder than a real glass has, and the composition may really crystallise or unmix. VASP then calculated the cells in r²SCAN+rVV10 at one k-point, without spin. A cell counts as relaxed if no force is over 0.15 eV/Å. A learned potential proposes how the ions follow a strain or a field, and directions in which it slides are pinned. That can leave one cell's modulus a fifth too high. The moduli are Voigt's averages, an upper bound. Neighbours are counted within 1.32 times the cation's usual distance to its three nearest anions, and their means are over the cations. The mean bond length averages each kind of bond's median. The formation energy is from the elements' crystals and molecules, whose runs had their own cutoff and k-meshes, with no correction. The electrons' responses are plain r²SCAN's. The spectrum is of independent electrons on a finer mesh, with the empty bands raised by HSE06's shift. Tauc's line is fitted where α is 30,000 to 200,000 per cm, and no gap is given where it ends well below the cells' lowest transitions. The index is at 633 nm, from ε∞ in a finite field, with that spectrum's dispersion.", "check_against_measurements": {"summary": "Against measurements on dense films and bulk glasses of oxides and oxynitrides, this method's mean error, and its root-mean-square error in a change, were: density 1% low and 5% (45 cases); Young's modulus 18% low and 21% (29 cases); index 1% high and 3% (34 cases); dielectric constant κ 3% low and 37% (76 cases); Tauc gap 13% low and 23% (31 cases, and 1 with no value). Over amorphous materials of all sorts, they were 1% high and 2% for 50 bond lengths, and 1% high and 13% for 53 coordination numbers. No formation energy or thermal conductivity was compared.", "properties": {"density": {"bar": "met", "least_change_taken_as_resolved": "12%"}, "Young's modulus": {"bar": "missed, with an error in a change of 21% (23% among films), against a bar of 11% and 64% for predicting no change", "least_change_taken_as_resolved": "26%"}, "refractive index": {"bar": "missed, with an error in a change of 4.1% among films, against a bar of 3.5% and 19% for predicting no change", "least_change_taken_as_resolved": "7%"}, "dielectric constant κ": {"bar": "missed, with an error in a change of 37% (45% among films), against a bar of 15% and 90% for predicting no change", "least_change_taken_as_resolved": "45%"}, "Tauc gap": {"bar": "missed, with an error in a change of 23%, against a bar of 9% and 39% for predicting no change", "least_change_taken_as_resolved": "26%"}, "mean bond length": {"bar": "missed, with an error in a change of 2.7% among films, against a bar of 2% and 22% for predicting no change", "least_change_taken_as_resolved": "4%"}, "mean coordination number": {"bar": "missed, with an error in a change of 13% (15% among films), against a bar of 10% and 69% for predicting no change", "least_change_taken_as_resolved": "17%"}}}, "caution": "Some of these results are doubtful; see the notes after them.", "atoms_in_the_cell": {"Al": 14, "B": 2, "N": 20, "O": 40, "Si": 23}, "density_g_per_cm3": 2.689, "youngs_modulus_gpa": 139.981, "mean_coordination": 4.026, "mean_bond_length_angstrom": 1.724, "formation_energy_ev_per_atom": -2.294, "bulk_modulus_gpa": 87.489, "shear_modulus_gpa": 56.749, "failures": [], "structure_from_the_learned_potential": {"cubic_cell_side_angstrom": 10.666, "positions_angstrom": {"Al": [[9.447, 9.602, 0.157], [8.328, 4.167, 0.548], [3.911, 9.694, 0.194], [5.277, 9.528, 6.809], [8.06, 9.361, 7.92], [9.98, 3.548, 2.769], [1.039, 1.776, 6.535], [10.444, 7.281, 6.358], [7.495, 5.439, 9.074], [8.427, 3.201, 8.299], [4.88, 4.364, 7.733], [0.016, 9.457, 7.769], [4.081, 1.233, 8.037], [5.072, 7.355, 8.582]], "B": [[0.215, 4.101, 10.551], [2.303, 4.843, 9.415]], "N": [[9.034, 4.96, 8.193], [0.324, 3.559, 6.653], [5.178, 0.727, 6.543], [5.883, 5.801, 8.419], [0.808, 6.181, 7.371], [7.103, 0.359, 2.484], [2.365, 5.11, 5.493], [10.116, 3.933, 0.928], [4.849, 2.786, 8.596], [9.391, 10.108, 9.066], [3.055, 2.344, 4.544], [0.735, 3.597, 3.855], [7.315, 3.678, 9.758], [3.623, 8.048, 9.954], [0.766, 0.853, 4.889], [3.479, 7.165, 7.439], [9.914, 7.185, 2.389], [6.243, 9.035, 8.48], [0.934, 4.366, 9.43], [5.692, 9.605, 0.556]], "O": [[4.805, 0.341, 4.061], [1.156, 8.868, 3.611], [2.923, 10.119, 5.187], [9.897, 7.863, 10.464], [7.391, 2.509, 7.149], [2.769, 1.48, 6.901], [7.705, 10.552, 6.741], [6.761, 1.015, 9.551], [4.199, 6.736, 1.674], [3.677, 9.623, 7.645], [7.145, 1.507, 4.825], [8.825, 4.853, 3.151], [5.918, 4.811, 1.801], [7.602, 2.862, 1.566], [1.366, 1.488, 2.271], [8.101, 5.974, 0.327], [4.712, 4.119, 5.989], [9.285, 8.224, 7.286], [5.978, 8.389, 5.687], [8.063, 7.144, 4.464], [2.836, 5.463, 10.498], [2.678, 10.256, 1.178], [0.798, 0.853, 10.359], [9.411, 1.924, 2.96], [0.611, 8.927, 6.049], [1.764, 7.465, 1.333], [9.682, 2.335, 9.082], [2.977, 4.747, 8.192], [3.835, 4.632, 3.351], [5.265, 2.509, 0.536], [5.605, 6.354, 3.976], [5.582, 2.573, 3.165], [0.398, 0.614, 7.719], [4.352, 0.218, 9.566], [6.326, 8.559, 3.047], [8.094, 8.704, 1.153], [8.976, 0.59, 0.678], [10.361, 6.037, 4.958], [0.208, 9.678, 1.413], [1.322, 8.801, 8.682]], "Si": [[4.862, 5.685, 2.721], [8.978, 7.235, 0.912], [6.021, 2.535, 9.726], [6.479, 7.652, 4.374], [1.283, 0.335, 1.154], [3.777, 0.89, 5.337], [2.46, 5.914, 7.008], [9.23, 6.29, 3.713], [6.877, 1.217, 6.38], [6.124, 1.117, 3.663], [5.963, 3.204, 1.78], [1.344, 9.908, 4.896], [3.573, 4.004, 4.853], [3.072, 6.926, 0.516], [8.371, 1.333, 1.936], [5.934, 10.289, 9.685], [6.744, 9.488, 1.825], [0.769, 4.515, 5.272], [10.294, 0.897, 9.179], [2.824, 8.443, 8.352], [0.652, 8.242, 2.212], [0.003, 4.749, 7.907], [1.484, 2.028, 3.836]]}}, "structure_relaxed_by_dft": {"cubic_cell_side_angstrom": 10.667, "positions_angstrom": {"Al": [[9.457, 9.598, 0.159], [8.327, 4.172, 0.544], [3.915, 9.689, 0.202], [5.284, 9.532, 6.814], [8.058, 9.353, 7.919], [9.971, 3.552, 2.767], [1.035, 1.775, 6.538], [10.455, 7.283, 6.365], [7.486, 5.437, 9.068], [8.42, 3.202, 8.313], [4.868, 4.354, 7.742], [0.013, 9.464, 7.765], [4.072, 1.218, 8.041], [5.061, 7.348, 8.594]], "B": [[0.225, 4.095, 10.549], [2.309, 4.842, 9.41]], "N": [[9.042, 4.954, 8.218], [0.326, 3.558, 6.644], [5.186, 0.732, 6.548], [5.87, 5.792, 8.427], [0.81, 6.177, 7.376], [7.102, 0.363, 2.475], [2.365, 5.115, 5.489], [10.116, 3.936, 0.922], [4.818, 2.78, 8.617], [9.389, 10.104, 9.064], [3.054, 2.351, 4.546], [0.735, 3.598, 3.847], [7.301, 3.679, 9.763], [3.624, 8.048, 9.953], [0.769, 0.857, 4.886], [3.476, 7.184, 7.436], [9.919, 7.187, 2.397], [6.245, 9.03, 8.486], [0.952, 4.346, 9.423], [5.696, 9.595, 0.556]], "O": [[4.804, 0.35, 4.064], [1.168, 8.872, 3.61], [2.926, 10.117, 5.186], [9.911, 7.862, 10.47], [7.395, 2.511, 7.155], [2.767, 1.474, 6.898], [7.716, 10.555, 6.749], [6.753, 1.016, 9.56], [4.2, 6.743, 1.669], [3.687, 9.643, 7.644], [7.152, 1.498, 4.826], [8.821, 4.853, 3.16], [5.918, 4.817, 1.798], [7.608, 2.866, 1.566], [1.365, 1.492, 2.264], [8.096, 5.977, 0.333], [4.712, 4.113, 5.996], [9.287, 8.226, 7.279], [5.977, 8.389, 5.696], [8.06, 7.146, 4.463], [2.841, 5.462, 10.497], [2.683, 10.255, 1.183], [0.801, 0.849, 10.352], [9.415, 1.922, 2.952], [0.615, 8.931, 6.053], [1.763, 7.462, 1.33], [9.681, 2.339, 9.087], [2.988, 4.762, 8.18], [3.831, 4.635, 3.346], [5.265, 2.495, 0.557], [5.603, 6.36, 3.969], [5.6, 2.587, 3.183], [0.385, 0.616, 7.717], [4.351, 0.212, 9.578], [6.328, 8.572, 3.058], [8.098, 8.706, 1.149], [8.981, 0.584, 0.667], [10.367, 6.045, 4.963], [0.212, 9.68, 1.413], [1.326, 8.822, 8.68]], "Si": [[4.859, 5.688, 2.715], [8.986, 7.233, 0.916], [6.002, 2.535, 9.737], [6.48, 7.654, 4.377], [1.286, 0.334, 1.15], [3.776, 0.894, 5.338], [2.462, 5.926, 7.001], [9.233, 6.291, 3.72], [6.885, 1.217, 6.382], [6.129, 1.118, 3.661], [5.967, 3.207, 1.79], [1.345, 9.911, 4.896], [3.574, 4.007, 4.854], [3.073, 6.928, 0.508], [8.376, 1.331, 1.925], [5.937, 10.285, 9.692], [6.747, 9.489, 1.826], [0.773, 4.512, 5.263], [10.284, 0.894, 9.182], [2.827, 8.461, 8.349], [0.655, 8.241, 2.216], [0.005, 4.739, 7.905], [1.484, 2.032, 3.831]]}}, "notes_on_the_results": {"known_limit": "Over the 6 cells of amorphous Si₅₉Al₃₅B₆ oxynitride with 34% N, 3 of the 14 B atoms have only two neighbours. The learned potential's fast quench often leaves such atoms, so boron's coordination here, and the properties that depend on it, needn't be a real glass's."}, "run_times": ["melt and quench on the learned potential PET-MAD-S 1.6 (with VASP's single points, to correct its pressure), 6 runs (99 to 101 atoms): 7,483 to 8,206 s each on 4 vCPUs (AMD EPYC).", "r²SCAN+rVV10 relaxation in VASP, 6 runs (99 to 101 atoms): 199 to 415 s each on 16 vCPUs (AMD EPYC, Intel Xeon).", "r²SCAN response to a field in VASP, 4 runs (99 to 101 atoms): 635 to 961 s each on 16 vCPUs (AMD EPYC).", "r²SCAN+rVV10 force constants in VASP, 4 runs (99 to 101 atoms): 461 to 685 s each on 16 vCPUs (AMD EPYC, Intel Xeon).", "r²SCAN+rVV10 elastic constants in VASP, 5 runs (99 to 101 atoms): 591 to 910 s each on 16 vCPUs (AMD EPYC, Intel Xeon).", "HSE06 levels in VASP, 4 runs (99 to 101 atoms): 92 to 183 s each on 16 vCPUs (AMD EPYC, Intel Xeon).", "r²SCAN optical spectrum in VASP, 4 runs (99 to 101 atoms): 335 to 501 s each on 16 vCPUs (AMD EPYC, Intel Xeon).", "r²SCAN+rVV10 elastic constants in VASP, with no result: 584 s on 16 vCPUs (AMD EPYC)."]}